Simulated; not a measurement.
{"formula": "Cs3Bi2Br9", "space_group": "P-3m1", "property": "relaxed structure and ground state", "method": {"name": "SCAN", "program": "VASP 6.6.1", "in_general": "The crystal is relaxed with density functional theory in VASP, a plane-wave PAW code, using SCAN, a meta-GGA functional, with spin. DFT starts from a learned potential's guess (PET-MAD or PET-OMat) where that lies near the starting structure, and from the starting structure too where the guess goes far. A few collinear magnetic orders are tried wherever a moment survives, and the relaxation keeps the starting symmetry unless such an order lowers it. All this is at 0 K, for perfectly ordered crystals, without zero-point energy, spin–orbit coupling, a Hubbard U or long-range dispersion forces. VASP gives the energies, forces and stresses, and our own optimiser moves the atoms and the cell, with the stress corrected for the finite cutoff.", "caveats": ["Spin–orbit coupling, which is left out, may narrow this gap. In our tests on 266 insulators with bismuth, pooled over methods from PBE and r²SCAN to hybrids and G₀W₀, it took 0.45 eV off the gap in the median, and up to 1.7."]}, "structure": {"cell": {"a": 7.984, "c": 9.884}, "sites": [["Cs", "1a", 0, 0, 0], ["Cs", "2d", "1/3", "2/3", 0.3355], ["Bi", "2d", "1/3", "2/3", 0.8089], ["Br", "3e", 0.5, 0, 0], ["Br", "6i", 0.1659, 0.8341, 0.6614]], "relaxed_in": "SCAN", "starting_structure": "a measured one from the Crystallography Open Database", "before_relaxation": {"space_group": "P-3m1", "cell": {"a": 7.972, "c": 9.867}, "sites": [["Cs", "1a", 0, 0, 0], ["Cs", "2d", "1/3", "2/3", 0.3331], ["Bi", "2d", "1/3", "2/3", 0.8082], ["Br", "3e", 0.5, 0, 0], ["Br", "6i", 0.1676, 0.8324, 0.6606]]}}, "values": {"volume_Å3_per_atom": 38.97, "density_g_per_cm3": 4.67, "formation_energy_eV_per_atom": -1.358, "band_gap_eV": 2.71, "least_direct_gap_eV": 2.72, "magnetic_order": "none"}, "measured": ["Measured at an unlisted temperature: a = 7.972 Å and c = 9.867 Å (Lazarini, Acta Crystallographica B 33, 2961, 1977; COD 2106376). The relaxed volume is 0.5% larger. In the measured cell, the relaxed fractional coordinates put every atom within 0.03 Å of its measured place."], "notes_on_the_results": {"notes": ["Relaxed Cs₃Bi₂Br₉: space group P-3m1, 14 atoms in the primitive cell, 38.97 Å³ per atom, 4.67 g/cm³", "Neighbours: Cs1 has 12 Br (6 at 3.99 and 6 at 4.06 Å) [CsBr₁₂ cuboctahedron]. Cs2 has 12 Br (3 at 3.97, 6 at 3.99 and 3 at 4.04 Å) [CsBr₁₂ cuboctahedron]. Bi has 6 Br (3 at 2.74 and 3 at 2.98 Å) [BiBr₆ octahedron, angles 84 to 94°]. Br1 has 2 Bi at 2.98 Å (180° apart) and 4 Cs (2 at 3.99 and 2 at 4.04 Å). Br2 has 1 Bi at 2.74 Å and 4 Cs (1 at 3.97, 2 at 3.99 and 1 at 4.06 Å).", "Formation energy: −1.358 eV per atom, from bcc Cs (space group Im-3m), rhombohedral Bi (space group R-3m) and solid Br₂ (space group Cmce).", "Magnetism: no moments survive from a start with parallel spins.", "Band gap (SCAN): 2.71 eV, indirect, from a point near k = (0.09, 0.09, 0) to Γ. At their nearest, the two edges' k-points lie 0.14 Å⁻¹ apart. The least direct gap is 2.72 eV, at Γ. Spin–orbit coupling, which is left out, may narrow this gap. In our tests on 266 insulators with bismuth, pooled over methods from PBE and r²SCAN to hybrids and G₀W₀, it took 0.45 eV off the gap in the median, and up to 1.7. Here k is in the reciprocal axes of the conventional cell."]}, "run_times": {"this_calculation": ["VASP, SCAN single point (14 atoms, 18 k-points, spin-polarised, light settings): 6.4 min on 4 vCPUs (AMD EPYC).", "The learned potential PET-OMat, finite-difference Hessian to precondition DFT's relaxation, 2 runs (14 atoms): 11 to 14 s each on 4 vCPUs (AMD EPYC).", "VASP, SCAN relaxation, 2 runs (14 atoms, 3 steps): 3.0 min (18 k-points) and 4.7 min (36 k-points) on 16 vCPUs (AMD EPYC).", "VASP, SCAN single point with band energies (14 atoms, 18 k-points, bands at 59 k-points): 6.6 min on 16 vCPUs (AMD EPYC).", "Together these used 4.3 vCPU-hours."]}}